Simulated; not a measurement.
{"material": "amorphous SiO₂/largely crystalline HfO₂ with an oxide layer of 50% In and 50% La, at 10.9×10¹⁴ cations/cm²", "family": "thinner and thicker dipole layers between amorphous silica and largely crystalline hafnia", "design": {"dopant": "In", "codopant": "La", "share": 50, "cations": 12}, "added_cations_1e14_per_cm2": {"In": 5.44, "La": 5.44}, "method": "Learned potentials made this structure. NEP89 quenched the two films, and PET-MAD relaxed them, and then, with every mass set to 25 u, melted the middle of the stack at 5000 K, held it at 3200 K for 4.5 ps, cooled it to 1400 K in 9 ps and then to 100 K, and relaxed it. r²SCAN at 500 eV (PAW, Γ point, dipole correction) then relaxed it for up to 12 steps, towards 0.12 eV/Å. Atoms tagged 0 stayed where the potentials put them, and those tagged 2 moved as one body. The undoped stacks' and crystalline oxides' values were calculated beforehand in the DFT code, with the same PAW files. A threshold shift is the vacuum step of a blank, which is the same stack with a layer of HfO₂, less this stack's. The blank's layer has as many cations as this one. What HSE06 adds to the blank is taken from a blank with eight. No cell was tested for whether bonds still join the silica to the hafnia.", "check_against_measurements": "At this dose the method failed its check. With La, Al and Y, mean shifts from the blank were 0.37 V off, where predicting no shift gives 0.29, though the three came out in the measured order. From the stack with no layer, which wasn't the check's zero, they were 0.20 V off. The measured values were interpolated or scaled from other doses, and the other elements and quantities are unchecked at this one. No measured shift was compared for In. Measured with La alone, in other stacks: −55 mV for each 10¹⁴/cm² (Suarez-Segovia et al., IEEE Electron Device Letters), and −0.35 V from a cap of unknown dose (Sato et al., VLSI Symposium 2008).", "limits": "There is no silicon channel, gate metal or fixed charge, and the layer was put at the interface by hand. The potentials have no explicit long-range electrostatics. PET-MAD's energies favour large dipoles more than r²SCAN's do, so it probably exaggerates differences between layers. The slab's free faces can set its gap. The melt's height is fixed by an assumed volume for each oxide, which the added thickness mostly repeats.", "note": "This is one small glass. Its step scatters from glass to glass by 0.6 to 1.2 V, depending on the layer, so only the mean of many is a prediction. A state's shares are as the DFT code divides it among the atoms, and another division would give other shares.", "zero_of_the_shifts": "The blank only adds HfO₂ to HfO₂, which should shift nothing, yet its vacuum step lies 0.41 ± 0.05 V from that of the stack with no layer, for an unknown cause. So the zero of these shifts is unsure by about that much, and those from the blank were mostly more negative than the measured ones.", "threshold_shift_of_all_cells_V": {"mean": -0.712, "standard_error": 0.066, "cells": 126, "mean_from_the_stack_with_no_layer": -0.309}, "r2SCAN": {"vacuum_step_hafnia_less_silica_eV": -1.515, "slab_gap_eV": 3.406, "highest_filled_state_shares": {"O": 0.94, "Si": 0.01, "Hf": 0.01, "La": 0.02, "In": 0.01}, "lowest_empty_state_shares": {"O": 0.55, "Si": 0.01, "Hf": 0.1, "La": 0.05, "In": 0.29}, "threshold_shift_V": 1.421, "largest_force_left_eV_per_angstrom": 0.086, "dopants": {"In": {"effective_coordination_number": 5.2, "oxygen_bond_angstrom": 2.172, "share_of_its_oxygens_on_Si": 0.27, "share_of_its_oxygens_on_Hf": 0.63}, "La": {"effective_coordination_number": 5.91, "oxygen_bond_angstrom": 2.487, "share_of_its_oxygens_on_Si": 0.39, "share_of_its_oxygens_on_Hf": 0.5}}, "Si_O_Si_bridges": 42, "oxygens_on_one_Si": 12, "O_O_bonds": 0}, "HSE06_on_that_structure": {"vacuum_step_hafnia_less_silica_eV": -1.646, "slab_gap_eV": 4.432}, "structure_from_the_learned_potentials": {"cell_angstrom": [10.5, 10.5, 31.0], "elements": "O O O O Si O O Si O O O Si O O Si O O Si O O O O O O O O O O Si O Si O Si O O Si O Si O O O O Si O Si O O Si O O Si Si Si O O Si O O O O O Si Si O Si Si O Si Si Si O O O O O O O O O O O Hf Hf O Hf Hf O O O O O O O O O O O O O Hf O Hf O Hf O O O Hf O O O O Hf O O O O O Hf O Hf O Hf Hf Hf Hf Hf Hf Hf Hf O O O Hf Hf O O Hf O O O Hf O Hf O O O La O In O O O O O In In La La O In La O O O O O O La La O O In In", "tags": "101111010100111100110011010010011000100010010101010101110000000101001001112111112221212111222121222222121211122211112212112111112122122222221112111111111111111111111111111111", "positions_angstrom": [[1.086, 2.053, 9.996], [8.316, 8.392, 5.676], [5.056, 3.995, 16.292], [1.418, 0.109, 12.486], [2.178, 4.319, 12.239], [9.91, 8.094, 12.178], [6.318, 6.711, 5.497], [4.703, 3.55, 10.621], [1.421, 1.264, 5.751], [6.024, 10.189, 10.829], [6.534, 1.057, 6.176], [5.37, 5.598, 6.189], [3.527, 10.431, 10.626], [4.381, 4.816, 9.605], [4.658, 7.511, 13.613], [2.026, 5.735, 11.406], [9.181, 1.003, 5.817], [1.27, 0.757, 9.048], [5.305, 8.956, 13.179], [0.729, 3.506, 12.116], [0.269, 9.429, 5.952], [5.67, 9.144, 5.984], [2.293, 0.103, 18.378], [3.392, 7.25, 9.65], [2.613, 5.385, 7.792], [7.292, 7.862, 11.973], [7.86, 4.992, 8.353], [8.038, 2.604, 7.534], [6.549, 3.425, 15.832], [3.978, 0.631, 5.952], [2.709, 4.539, 6.408], [9.032, 6.27, 10.297], [3.049, 6.981, 11.232], [3.137, 3.019, 6.705], [5.168, 0.045, 8.249], [8.206, 8.943, 8.576], [1.165, 9.916, 9.928], [0.126, 0.5, 6.335], [1.202, 4.577, 5.816], [2.591, 0.856, 8.121], [6.024, 3.657, 11.528], [9.595, 8.329, 7.998], [6.825, 8.054, 6.259], [7.297, 4.345, 14.718], [2.78, 1.459, 6.62], [4.86, 2.062, 9.88], [8.992, 4.563, 6.014], [8.751, 7.658, 11.156], [10.44, 6.802, 6.023], [7.54, 10.399, 12.985], [10.389, 5.257, 6.496], [2.126, 9.868, 11.262], [3.793, 6.082, 8.633], [1.912, 1.92, 16.059], [9.477, 3.682, 10.139], [6.56, 9.356, 12.181], [3.939, 5.173, 5.52], [8.042, 10.459, 8.011], [7.034, 8.044, 7.888], [0.086, 0.824, 7.947], [4.993, 6.322, 7.59], [9.786, 8.22, 6.382], [7.77, 4.099, 7.004], [8.449, 8.916, 10.137], [9.235, 4.966, 9.223], [4.886, 0.43, 9.857], [6.305, 4.276, 6.345], [5.329, 0.082, 6.626], [10.436, 2.658, 10.958], [7.97, 1.132, 6.899], [10.423, 5.112, 8.131], [2.31, 8.318, 11.759], [9.29, 1.786, 14.393], [7.458, 8.678, 19.428], [5.806, 7.082, 25.448], [4.757, 5.21, 19.776], [1.885, 0.354, 21.266], [9.864, 3.582, 21.834], [4.655, 10.442, 21.826], [2.505, 8.467, 20.68], [8.568, 1.831, 23.686], [1.848, 8.828, 25.075], [4.435, 0.079, 23.976], [4.714, 7.062, 21.662], [9.682, 3.581, 23.975], [6.129, 5.325, 21.312], [5.847, 5.326, 23.492], [2.202, 5.23, 16.478], [10.244, 1.785, 19.613], [7.191, 10.463, 21.542], [8.248, 7.077, 25.501], [2.996, 0.079, 25.499], [3.319, 5.329, 23.687], [4.735, 7.068, 17.702], [0.555, 7.081, 25.447], [2.227, 5.471, 19.847], [5.806, 3.578, 25.45], [0.598, 8.827, 23.49], [2.996, 3.578, 25.503], [1.848, 5.328, 25.075], [8.247, 0.078, 25.499], [7.1, 8.828, 25.076], [9.867, 9.392, 14.682], [1.848, 1.826, 25.075], [10.102, 8.898, 19.728], [0.596, 5.329, 23.489], [7.1, 3.551, 21.219], [3.673, 7.03, 19.597], [10.168, 7.166, 21.756], [3.319, 1.83, 23.686], [8.57, 8.828, 23.686], [8.568, 5.33, 23.685], [0.767, 9.01, 21.437], [0.086, 3.72, 17.457], [4.518, 1.711, 19.892], [9.923, 0.098, 21.835], [8.247, 3.58, 25.502], [5.846, 1.821, 23.493], [6.134, 8.528, 17.777], [0.596, 1.82, 23.491], [0.952, 1.889, 17.811], [4.673, 3.578, 21.838], [7.099, 1.827, 25.077], [6.08, 8.805, 21.396], [3.439, 10.388, 20.117], [0.545, 1.932, 21.44], [1.001, 5.861, 17.885], [8.691, 7.138, 20.17], [4.433, 3.58, 23.979], [6.124, 1.768, 21.257], [2.996, 7.078, 25.5], [5.847, 8.826, 23.492], [9.685, 5.852, 14.546], [9.685, 0.08, 23.974], [7.099, 5.328, 25.077], [3.319, 8.829, 23.686], [0.556, 3.581, 25.445], [4.434, 7.081, 23.976], [5.806, 0.08, 25.448], [0.555, 0.079, 25.447], [7.399, 5.711, 19.661], [3.486, 3.652, 20.131], [7.334, 1.55, 19.565], [9.685, 7.079, 23.974], [2.166, 7.512, 18.315], [3.323, 7.491, 14.563], [2.65, 2.811, 18.505], [0.669, 7.553, 14.203], [10.051, 5.718, 19.487], [7.758, 6.4, 15.029], [3.376, 3.454, 11.599], [7.44, 7.956, 16.404], [7.351, 7.175, 21.696], [7.476, 3.144, 17.113], [5.672, 10.267, 17.078], [0.677, 5.198, 21.317], [8.692, 0.08, 19.939], [7.363, 2.476, 12.901], [8.237, 0.211, 15.74], [10.065, 0.279, 17.409], [4.073, 5.913, 15.973], [0.437, 3.627, 14.94], [6.246, 1.979, 15.09], [9.402, 1.616, 11.611], [2.221, 4.61, 13.808], [4.339, 6.758, 12.18], [1.942, 3.36, 21.344], [5.667, 6.624, 14.565], [4.13, 1.709, 16.834], [8.456, 3.606, 19.123], [4.855, 8.883, 19.634], [0.103, 7.339, 16.859], [9.868, 0.008, 12.92], [0.759, 9.084, 17.827]]}, "structure_after_r2SCAN": {"cell_angstrom": [10.5, 10.5, 31.0], "elements": "O O O O Si O O Si O O O Si O O Si O O Si O O O O O O O O O O Si O Si O Si O O Si O Si O O O O Si O Si O O Si O O Si Si Si O O Si O O O O O Si Si O Si Si O Si Si Si O O O O O O O O O O O Hf Hf O Hf Hf O O O O O O O O O O O O O Hf O Hf O Hf O O O Hf O O O O Hf O O O O O Hf O Hf O Hf Hf Hf Hf Hf Hf Hf Hf O O O Hf Hf O O Hf O O O Hf O Hf O O O La O In O O O O O In In La La O In La O O O O O O La La O O In In", "tags": "101111010100111100110011010010011000100010010101010101110000000101001001112111112221212111222121222222121211122211112212112111112122122222221112111111111111111111111111111111", "positions_angstrom": [[1.15, 2.112, 9.912], [8.316, 8.392, 5.676], [4.973, 3.791, 15.862], [1.572, 0.18, 12.47], [2.191, 4.372, 12.089], [9.948, 8.151, 12.088], [6.318, 6.711, 5.497], [4.723, 3.567, 10.567], [1.421, 1.264, 5.751], [6.083, 10.219, 10.815], [6.534, 1.057, 6.176], [5.37, 5.598, 6.189], [3.586, 10.376, 10.594], [4.377, 4.834, 9.582], [4.631, 7.467, 13.425], [1.994, 5.736, 11.187], [9.181, 1.003, 5.817], [1.27, 0.757, 9.048], [5.304, 8.922, 13.068], [0.763, 3.511, 12.014], [0.269, 9.429, 5.952], [5.67, 9.144, 5.984], [2.279, -0.085, 17.866], [3.36, 7.319, 9.542], [2.613, 5.385, 7.792], [7.324, 7.79, 11.969], [7.86, 4.992, 8.353], [8.038, 2.604, 7.534], [6.494, 3.292, 15.442], [3.978, 0.631, 5.952], [2.709, 4.539, 6.408], [9.055, 6.258, 10.291], [2.995, 7.008, 11.098], [3.137, 3.019, 6.705], [5.168, 0.045, 8.249], [8.206, 8.943, 8.576], [1.169, 9.943, 9.953], [0.126, 0.5, 6.335], [1.202, 4.577, 5.816], [2.591, 0.856, 8.121], [6.07, 3.718, 11.405], [9.595, 8.329, 7.998], [6.825, 8.054, 6.259], [7.246, 4.211, 14.331], [2.78, 1.459, 6.62], [4.875, 2.055, 9.874], [8.992, 4.563, 6.014], [8.777, 7.653, 11.123], [10.44, 6.802, 6.023], [7.614, 10.293, 12.935], [10.389, 5.257, 6.496], [2.182, 9.88, 11.244], [3.793, 6.082, 8.633], [1.795, 1.736, 15.608], [9.448, 3.664, 10.128], [6.6, 9.309, 12.128], [3.939, 5.173, 5.52], [8.042, 10.459, 8.011], [7.034, 8.044, 7.888], [0.086, 0.824, 7.947], [4.993, 6.322, 7.59], [9.786, 8.22, 6.382], [7.77, 4.099, 7.004], [8.409, 8.911, 10.137], [9.235, 4.966, 9.223], [4.918, 0.428, 9.838], [6.305, 4.276, 6.345], [5.329, 0.082, 6.626], [10.475, 2.647, 10.867], [7.97, 1.132, 6.899], [10.423, 5.112, 8.131], [2.275, 8.314, 11.705], [9.303, 1.712, 14.186], [7.481, 8.504, 18.9], [5.856, 6.922, 24.949], [4.749, 5.032, 19.286], [1.91, 0.204, 20.727], [9.896, 3.424, 21.356], [4.694, 10.284, 21.32], [2.551, 8.319, 20.22], [8.619, 1.67, 23.187], [1.899, 8.667, 24.576], [4.485, -0.081, 23.476], [4.745, 6.896, 21.167], [9.733, 3.42, 23.476], [6.136, 5.165, 20.808], [5.897, 5.165, 22.993], [2.172, 4.994, 16.178], [10.255, 1.712, 19.171], [7.247, 10.289, 21.002], [8.298, 6.916, 25.002], [3.046, -0.082, 25.0], [3.37, 5.169, 23.188], [4.741, 6.877, 17.254], [0.606, 6.92, 24.948], [2.23, 5.309, 19.369], [5.856, 3.418, 24.951], [0.649, 8.666, 22.991], [3.047, 3.418, 25.004], [1.898, 5.168, 24.576], [8.298, -0.082, 25.0], [7.151, 8.667, 24.577], [10.064, 9.36, 14.626], [1.899, 1.666, 24.576], [10.139, 8.67, 19.256], [0.647, 5.169, 22.99], [7.114, 3.396, 20.735], [3.686, 6.872, 19.126], [10.197, 7.003, 21.285], [3.37, 1.669, 23.187], [8.621, 8.667, 23.187], [8.618, 5.169, 23.186], [0.796, 8.851, 20.941], [0.051, 3.557, 17.071], [4.54, 1.539, 19.395], [9.961, -0.062, 21.327], [8.298, 3.42, 25.003], [5.897, 1.66, 22.994], [6.114, 8.35, 17.298], [0.646, 1.659, 22.992], [0.942, 1.731, 17.399], [4.699, 3.41, 21.341], [7.15, 1.666, 24.578], [6.116, 8.662, 20.9], [3.468, 10.23, 19.609], [0.582, 1.772, 20.962], [0.992, 5.697, 17.542], [8.693, 6.988, 19.704], [4.484, 3.419, 23.48], [6.17, 1.592, 20.738], [3.047, 6.918, 25.001], [5.898, 8.666, 22.993], [9.632, 5.722, 14.13], [9.735, -0.081, 23.474], [7.15, 5.168, 24.578], [3.37, 8.668, 23.186], [0.606, 3.42, 24.946], [4.485, 6.92, 23.477], [5.857, -0.081, 24.949], [0.606, -0.082, 24.948], [7.383, 5.578, 19.175], [3.516, 3.457, 19.644], [7.357, 1.393, 19.073], [9.735, 6.919, 23.474], [2.163, 7.368, 17.865], [3.308, 7.469, 14.371], [2.64, 2.59, 18.041], [0.7, 7.419, 14.024], [10.031, 5.531, 19.066], [7.71, 6.289, 14.555], [3.4, 3.469, 11.543], [7.444, 7.897, 15.903], [7.382, 7.032, 21.225], [7.423, 3.03, 16.711], [5.662, 10.11, 16.628], [0.7, 5.032, 20.855], [8.773, -0.074, 19.319], [7.41, 2.378, 12.587], [8.123, 0.088, 15.477], [9.884, 0.096, 17.232], [3.994, 5.689, 15.574], [0.381, 3.569, 14.653], [6.221, 1.834, 14.701], [9.513, 1.514, 11.461], [2.23, 4.771, 13.628], [4.316, 6.755, 11.98], [1.983, 3.197, 20.86], [5.616, 6.472, 14.267], [4.064, 1.477, 16.263], [8.478, 3.468, 18.683], [4.876, 8.72, 19.14], [0.068, 7.129, 16.47], [10.032, 0.012, 12.895], [0.725, 8.924, 17.341]]}, "run_times": ["melt and quench of 2 cells with the learned potential PET-MAD, 64 runs (174 atoms): 2,218 to 4,965 s each on 4 vCPUs (AMD EPYC, Intel Xeon).", "r²SCAN relaxation, 128 runs (174 atoms): 149 to 1,180 s each on 16 vCPUs (AMD EPYC, Intel Xeon).", "HSE06 single point, 4 runs (174 atoms): 470 to 795 s each on 16 vCPUs (AMD EPYC, Intel Xeon)."]}